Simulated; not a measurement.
{"fragment": "O", "formula": "O", "face": "Mo(321)", "about": "Part of a network of reactions for the thermal atomic layer deposition of Mo on itself. The slab was cut from the crystal at rev-vdW-DF2's lattice (a = 3.149 Å), and is 8.2 Å thick, with its lowest 45% of atoms held. It has narrow (110) terraces, between close-packed steps. In rev-vdW-DF2's tests of this slab with Cl, CO and an adatom, a finer k-mesh than the energies' moved an energy of adsorption by up to 0.02 eV (0.9%), a wider cell (where the site was the same) by 0.010 eV (0.5%), and more held layers by 0.007 eV (0.4%), where the percentages are of those energies' mean size.", "method": "Plane-wave PAW DFT. rev-vdW-DF2 made the structures and vibrations, from starts that learned potentials proposed, and r²SCAN+rVV10, optB88-vdW and RPBE are single points on those structures. optB88-vdW is close kin to rev-vdW-DF2, so their agreement shows little, and RPBE has no dispersion, so it binds large fragments too weakly. A star marks what is adsorbed. Each fragment is alone in its cell on a clean face, where a film that grows is crowded and rough. Energies are electronic, with no zero-point energy unless they say so. The slab is Mo66, with its lowest 30 atoms held, in a cell of 1.11 nm² by 22.5 Å, with a dipole correction. Its k-mesh is 2×2 shifted for structures and 3×3 for energies, which are extrapolated from a Gaussian smearing of 0.2 eV. Each energy had a search for lower electronic states. rev-vdW-DF2's also tested for a magnet, and the other methods have spin only where it found one. Free molecules and solids were relaxed in rev-vdW-DF2 too, in cells and meshes of their own, and each method has one cutoff for them and the slab. Atoms count as bonded within 1.22 times the sum of their covalent radii plus 0.1 Å, and hollows of different stacking aren't told apart. Wavenumbers are with the slab held still, so by the reduced mass the stretch of a bond to one of its atoms is too low, by up to about half where that atom is much the lighter.", "search": "The learned potential PET-MAD relaxed 32 starts, which were made by docking it at random sites. Another learned potential relaxed 48 more starts. DFT relaxed 2 of the proposed structures.", "known_errors": ["Against 9 binding energies of H, O and small molecules on Ru, Rh and Ir, derived from measurements, the mean absolute error was 0.33 eV (29% of the mean size) in rev-vdW-DF2, 0.49 (43%) in r²SCAN+rVV10, 0.33 (29%) in optB88-vdW and 0.29 (25%) in RPBE. In rev-vdW-DF2, all of them were too strong. RPBE's error is mostly that of NH₃ and two alkanes, which it binds too weakly or not at all. In rev-vdW-DF2, 7 differences between them of over 0.2 eV (0.61 on average) were 25% off, and 100% had the right sign. So rev-vdW-DF2 missed our pass mark (0.2 eV and 25%, with differences under 50% off and 85% right in sign). Trends between faces are barely tested. No measured case had a halogen, a precursor or a large ligand, or was on Mo or a compound.", "A random 75 early fragments were searched again, about three times as hard and from another seed. In rev-vdW-DF2 that found a state over 0.1 eV lower (3% of a mean formation energy) in 6 of them, by at most 0.8 eV. The larger ones among them had had about 50 to 65 starts on PET-MAD, where later ones have 112."], "formation_energy_eV": {"reaction": "H2O(g) → O* + H2(g)", "rev-vdW-DF2": -1.82, "r²SCAN+rVV10": -1.94, "optB88-vdW": -1.89, "RPBE": -1.43, "range": "0.51 eV, 29% of their mean size (0.12 eV without RPBE)", "signs": "agree"}, "in_rev-vdW-DF2": {"bonded": "O to 3 Mo", "bonds_to_the_slab_Å": {"O1–Mo(s)": [2.02, 2.04, 2.12]}, "bader_charge_e": -1.09, "work_function_eV": {"clean": 4.45, "with_it": 4.54}, "d_band_centre_of_the_bonded_atoms_when_clean_eV": -0.17, "largest_move_of_a_slab_atom_Å": 0.16, "wavenumbers_cm-1": "270 369 491", "poses_and_their_eV_above_it_on_the_structures_mesh": [["O to 2 Mo", -0.02], ["O to 3 Mo", 0.0]], "structure_Å": "O1 0.00 0.00 0.96; Mo(s) -1.16 -0.73 -0.66; Mo(s) 1.78 -0.34 0.03; Mo(s) -0.25 1.77 0.02"}, "run_times": ["a search for a fragment's poses with the learned potential PET-MAD (67 atoms): 57 s on 16 vCPUs (AMD EPYC).", "relaxations with a learned potential, and not DFT (67 atoms): 9 s on one shared H100.", "rev-vdW-DF2 relaxation of a slab, 3 runs (66 to 67 atoms): 29 to 79 s each on 16 vCPUs (AMD EPYC).", "rev-vdW-DF2 single point on a slab, with a search for lower electronic states, 4 runs (66 to 67 atoms): 15 to 400 s each on 16 vCPUs (AMD EPYC, Intel Xeon).", "r²SCAN+rVV10 single point on a slab, with a search for lower electronic states, 2 runs (66 to 67 atoms): 109 to 150 s each on 16 vCPUs (AMD EPYC).", "optB88-vdW single point on a slab, with a search for lower electronic states, 2 runs (66 to 67 atoms): 31 to 72 s each on 16 vCPUs (AMD EPYC).", "RPBE single point on a slab, with a search for lower electronic states, 2 runs (66 to 67 atoms): 29 to 52 s each on 16 vCPUs (AMD EPYC).", "rev-vdW-DF2 force constants of an adsorbate by finite differences in the DFT code (67 atoms): 116 s on 16 vCPUs (AMD EPYC)."]}